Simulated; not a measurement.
{"formula": "Mg4NbPt5", "space_group": "P4/mmm", "property": "relaxed structure and formation energy", "method": {"name": "r²SCAN", "program": "our DFT code", "known_error": "On alloys and other crystals with few anions or none in our tests, it missed measured formation enthalpies by 0.05 eV per atom and volumes by 1.5% on average. Its competing phases and elements may have used any of our builds. Put on one zero, their energies agreed within 0.13 meV per atom in nine of ten, but about one magnetic run in fifty ended in another state."}, "notes": ["A learned potential took the relaxation's first steps, and DFT finished it. No distortion of lower symmetry was looked for, except any that an order of spins or orbitals brings, so the crystal may be unstable against one.", "The values with spin–orbit coupling rest on a further run, with no atom moved. All the others leave it out. In our tests on six compounds, our DFT code and VASP differed by 0.01 eV per atom on average in the coupling's effect on the formation energy.", "The hull is built from a list of measured and predicted phases of these elements, in the same method. Most of those were relaxed by a learned potential and then loosely by DFT, which in a few left the potential's cell as it was.", "In our tests the cohesive energies of 22 transition metals missed by 0.4 eV per atom on average, and a compound carries its elements' errors in proportion.", "The states at the Fermi level are averaged over about 0.1 eV.", "A label such as Mg1 counts that element's sites, in the structure's order.", "The formation energy is relative to hcp Mg, bcc Nb and fcc Pt.", "Our list of phases has no other structure of this formula, so none was compared."], "structure": {"cell": {"a": 2.924, "c": 18.266}, "sites": [["Mg", "2g", 0, 0, 0.207], ["Mg", "2g", 0, 0, 0.4021], ["Nb", "1a", 0, 0, 0], ["Pt", "1d", 0.5, 0.5, 0.5], ["Pt", "2h", 0.5, 0.5, 0.1044], ["Pt", "2h", 0.5, 0.5, 0.304]], "relaxed_in": "r²SCAN", "before_relaxation": {"source": "a calculated one from the Alexandria database", "space_group": "P4/mmm", "cell": {"a": 2.958, "c": 18.322}, "sites": [["Mg", "2g", 0, 0, 0.2066], ["Mg", "2g", 0, 0, 0.4023], ["Nb", "1a", 0, 0, 0], ["Pt", "1d", 0.5, 0.5, 0.5], ["Pt", "2h", 0.5, 0.5, 0.1042], ["Pt", "2h", 0.5, 0.5, 0.304]]}}, "values": {"formation_energy_eV_per_atom": -0.858, "energy_above_hull_meV_per_atom": 13, "cohesive_energy_eV_per_atom": 5.03, "band_gap_eV": 0.0, "states_at_fermi_level_per_eV_per_atom": 0.34, "unenhanced_sommerfeld_coefficient_mJ_per_K2_per_mol_of_atoms": 0.79, "density_g_per_cm3": 12.4, "volume_Å3_per_atom": 15.61, "magnetic_order": "none", "formation_energy_with_spin_orbit_eV_per_atom": -0.827, "band_gap_with_spin_orbit_eV": 0.0, "states_at_fermi_level_with_spin_orbit_per_eV_per_atom": 0.34, "dimensions_of_bonding": 3, "is_polar": false, "nearest_neighbours_Å": {"Mg–Pt": 2.72, "Nb–Pt": 2.81}, "neighbours": {"Mg1": "8 Pt (4 at 2.72 and 4 at 2.79 Å) and 4 Mg at 2.92 Å [cuboctahedron]", "Mg2": "8 Pt (4 at 2.73 and 4 at 2.74 Å) and 4 Mg at 2.92 Å [cuboctahedron]", "Nb": "8 Pt at 2.81 Å and 4 Nb at 2.92 Å [cuboctahedron]", "Pt1": "8 Mg at 2.73 Å and 4 Pt at 2.92 Å [cuboctahedron]", "Pt2": "4 Mg at 2.79 Å, 4 Nb at 2.81 Å and 4 Pt at 2.92 Å [cuboctahedron]", "Pt3": "8 Mg (4 at 2.72 and 4 at 2.74 Å) and 4 Pt at 2.92 Å [cuboctahedron]"}, "shortest_distances_of_other_pairs_Å": {"Mg–Nb": 3.78}, "lowest_mixture_of_other_formulas": [{"formula": "MgPt", "space_group": "P4/mmm", "share_of_atoms": 0.8, "formation_energy_eV_per_atom": -0.912, "structure_is_by_analogy": true}, {"formula": "NbPt", "space_group": "P4/mmm", "share_of_atoms": 0.2, "formation_energy_eV_per_atom": -0.71, "structure_is_by_analogy": true}], "energy_above_that_mixture_meV_per_atom": 13}, "notes_on_the_results": {"notes": ["No lower state came from starting with parallel or opposed spins."]}, "run_times": {"relaxation_and_ground_state": ["The learned potential PET-MAD, first guess at the structure, which DFT may not use (10 atoms): 10 s on 4 vCPUs (AMD EPYC).", "Our DFT code, r²SCAN single point, 9 runs: from 8 s (10 atoms, 196 k-points, light settings) to 23 s (20 atoms, 98 k-points, spin-polarised, light settings) on 4 vCPUs (AMD EPYC), summing to 2.0 min.", "Our DFT code, r²SCAN single point, 3 runs (20 atoms, spin-polarised, light settings): from 11 s (121 k-points) to 13 s (98 k-points) on 16 vCPUs (AMD EPYC), summing to 37 s.", "Our DFT code, r²SCAN relaxation (10 atoms, 242 k-points, 6 steps): 18 s on 4 vCPUs (AMD EPYC).", "Our DFT code, r²SCAN relaxation (10 atoms, 576 k-points, 4 steps): 9 s on 16 vCPUs (AMD EPYC).", "Our DFT code, r²SCAN single point with band energies (10 atoms, 507 k-points, bands at 155 k-points): 8 s on 16 vCPUs (AMD EPYC).", "Our DFT code, r²SCAN single point with density of states (10 atoms, 162 k-points, 1,296-point k-mesh for the density of states): 19 s on 4 vCPUs (AMD EPYC).", "Our DFT code, r²SCAN+SOC single point with density of states (10 atoms, 162 k-points, 1,296-point k-mesh for the density of states): 26 s on 16 vCPUs (AMD EPYC).", "Together these used 32 vCPU-minutes."]}}